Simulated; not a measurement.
{"formula": "Ir3GaAl2", "space_group": "P4/mmm", "property": "electric field gradients and quadrupole couplings", "method": {"name": "r²SCAN", "program": "dft", "known_error": "In our tests on 74 crystals, 83 quadrupole couplings of various elements lay typically 10% from the measured ones, and within 25% four times in five, though small ones can be far off."}, "notes": ["Spin–orbit coupling is left out, which can move the gradients at and beside Ir. In our tests it moved some heavy elements' by next to nothing, and Bi's in Bi₂Se₃ by over half."], "caution": "Some of these results are doubtful; see the notes after them.", "structure": {"cell": {"a": 3.004, "c": 9.006}, "sites": [["Ir", "1a", 0, 0, 0], ["Ir", "2g", 0, 0, 0.3314], ["Ga", "1d", 0.5, 0.5, 0.5], ["Al", "2h", 0.5, 0.5, 0.1656]], "relaxed_in": "r²SCAN", "starting_structure": "a calculated one from the Alexandria database"}, "values": {"sites": null}, "ground_state": {"method": "r²SCAN", "program": "dft", "energy_above_hull_meV_per_atom": 8, "magnetic_order": "none"}, "notes_on_the_results": {"notes": ["The gradients are for atoms at rest. Vzz is the tensor's principal value of largest size, in 10²¹ V/m², and η its asymmetry. C_Q is the size of eQVzz/h, for ¹⁹¹Ir, which has spin 3/2 and Q = +816 mb (Stone, IAEA, INDC(NDS)-0833, 2021). A site's number counts its element's sites in the structure's order. None is given as a value, since a gradient at Ir didn't settle.", "The gradient at Ir1 didn't settle, since its Vzz of about −0.07 changes by 0.13 on a coarser mesh of k-points.", "At Ir2, Vzz = −0.71 along c and η = 0, so ¹⁹¹Ir has C_Q = 14.0 MHz and its NQR line at 7.02 MHz. A coarser mesh of k-points changes it by 9%.", "By Löwdin's projections, Ir2's d orbitals hold 8.18 electrons, and dxy + dx²−y² − (dxz + dyz)/2 − dz² is 0.00, with z along the axis of Vzz. These counts move charge from anions to cations, so they compare only between sites with like neighbours, and to about 0.03 electron. A positive imbalance makes Vzz more positive, but uneven p orbitals, which aren't counted, often outweigh it.", "Vzz at other sites: Ga −0.67, Al +0.13.", "At another element's site that isn't called unsure, a coarser mesh of k-points may change the gradient by up to a quarter, or by 0.04 × 10²¹ V/m² where it is small."]}, "run_times": {"this_property": ["r²SCAN single point with electric field gradients (6 atoms, 4,704 k-points, 800 eV cutoff): 29 s on 16 vCPUs (AMD EPYC).", "r²SCAN single point with electric field gradients (6 atoms, 2,250 k-points, 800 eV cutoff): 60 s on 4 vCPUs (AMD EPYC).", "r²SCAN single point (6 atoms, 1,024 k-points): 10 s on 4 vCPUs (AMD EPYC).", "Together these used 12 vCPU-minutes."]}}